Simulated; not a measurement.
{"formula": "Li3AlMo2O6(AsO4)2", "space_group": "P-1", "property": "orbital make-up of the electronic states", "method": {"name": "r²SCAN, with Löwdin's projections of the states", "program": "our DFT code", "known_error": "In our tests on 61 crystals, our DFT code and VASP agreed within 0.05 eV on a centre and 1 point on a share nine times in ten, but another choice of orbitals often changes a share by 10 to 60% of itself, and typically moves a centre by 0.1 eV, or by 0.3 for an early metal's d and 0.7 for a metal's p."}, "notes": ["Our DFT code projects the states on free atoms' orbitals, made orthogonal by Löwdin's method, and our own script averages over energy, so counts and shares are approximate.", "A shell's centre is the mean energy of the middle 80% of its filled states, over all its element's atoms, and its marks are the means around their 10% and 90% points. Its count includes its share of the bonds, so a formally empty shell has one too.", "What a shell has below the lowest energy that is counted, as in the 2s bands of N, O and F, is left out, so its count can be short.", "Energies are from the valence-band top, and states are counted down to −12 eV, or −17 for As 4s. A shell may have gaps between its marks, so its centre is a mean and needn't be a level. Weight in a distant band can pull a mark far out, and the centre too.", "The shares of the highest filled and the lowest empty state are means over any states that are degenerate with them. Those within 0.3 eV can differ, since a flatter band nearby can outweigh that state.", "The rest of the states lies in shells that aren't named, such as most elements' outer s, or in no orbital, as between the atoms. Most metals' empty p shells aren't projected on, so their neighbours' counts and shares take in part of that weight.", "The remaining notes are on the crystal's structure and ground state.", "In a wide-gap oxide of Ti, V, Nb, Ta, Mo or W, the gap in r²SCAN is typically 0 to 15% below the measured edge of absorption, by our tests."], "values": {"filled_shells": {"Al 3p": {"electrons_per_atom": 0.7, "centre_eV": -4.24, "lower_mark_eV": -6.8, "upper_mark_eV": -1.9}, "Mo 4d": {"electrons_per_atom": 3.4, "centre_eV": -4.07, "lower_mark_eV": -5.5, "upper_mark_eV": -2.2}, "As 4s": {"electrons_per_atom": 0.5, "centre_eV": -8.33, "lower_mark_eV": -8.6, "upper_mark_eV": -6.6}, "As 4p": {"electrons_per_atom": 1.2, "centre_eV": -4.53, "lower_mark_eV": -5.6, "upper_mark_eV": -2.2}, "O 2p": {"electrons_per_atom": 4.9, "centre_eV": -2.26, "lower_mark_eV": -5.2, "upper_mark_eV": -0.4}}, "shares_within_0.3_eV_of_the_valence_band_top_percent": {"O 2p": 98, "the rest": 2}, "shares_within_0.3_eV_of_the_conduction_band_bottom_percent": {"Mo 4d": 61, "O 2p": 32, "As 4s": 1, "As 4p": 1, "the rest": 5}, "shares_of_the_highest_filled_state_percent": {"O 2p": 99, "the rest": 1}, "shares_of_the_lowest_empty_state_percent": {"Mo 4d": 58, "O 2p": 30, "As 4s": 3, "As 4p": 2, "Al 3p": 1, "the rest": 7}}, "structure": {"cell": {"a": 5.182, "b": 5.42, "c": 9.443, "alpha": 96.63, "beta": 101.77, "gamma": 106.2}, "sites": [["Li", "1a", 0, 0, 0], ["Li", "2i", 0.1856, 0.8851, 0.319], ["Al", "1h", 0.5, 0.5, 0.5], ["Mo", "2i", 0.4973, 0.3372, 0.8536], ["As", "2i", 0.1531, 0.7269, 0.677], ["O", "2i", 0.128, 0.3043, 0.4579], ["O", "2i", 0.133, 0.4779, 0.7684], ["O", "2i", 0.1596, 0.0033, 0.7911], ["O", "2i", 0.2788, 0.8337, 0.0927], ["O", "2i", 0.3241, 0.337, 0.038], ["O", "2i", 0.4349, 0.7922, 0.6068], ["O", "2i", 0.4449, 0.638, 0.3245]], "relaxed_in": "r²SCAN", "starting_structure": "a measured one from the Crystallography Open Database"}, "ground_state": {"method": "r²SCAN", "program": "our DFT code", "energy_above_hull_meV_per_atom": 2, "magnetic_order": "none"}, "run_times": {"this_property": ["Our DFT code, r²SCAN single point with density of states (22 atoms, 75 k-points, 792-point k-mesh for the density of states): 63 s on 16 vCPUs (AMD EPYC)."]}}